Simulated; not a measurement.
{"formula": "Sc4Pd3Ga16", "space_group": "P4/mmm", "property": "orbital make-up of the electronic states", "method": {"name": "r²SCAN, with Löwdin's projections of the states", "program": "our DFT code", "known_error": "In our tests on 61 crystals, our DFT code and VASP agreed within 0.05 eV on a centre and 1 point on a share nine times in ten, but another choice of orbitals often changes a share by 10 to 60% of itself, and typically moves a centre by 0.1 eV, or by 0.3 for an early metal's d and 0.7 for a metal's p."}, "notes": ["Our DFT code projects the states on free atoms' orbitals, made orthogonal by Löwdin's method, and our own script averages over energy, so counts and shares are approximate.", "A shell's centre is the mean energy of the middle 80% of its filled states, over all its element's atoms, and its marks are the means around their 10% and 90% points. Its count includes its share of the bonds, so a formally empty shell has one too.", "Energies are from the Fermi level, and states are counted down to −12 eV, or −17 for Sc 3d, Ga 4s and Ga 4p. A shell may have gaps between its marks, so its centre is a mean and needn't be a level. Weight in a distant band can pull a mark far out, and the centre too.", "Densities of states are of both spins, and are converged to about 5%, except beside narrow peaks and in dips. Those at the Fermi level are averaged over about 0.1 eV, so beside a steep edge they take in its tail.", "The rest of the states lies in shells that aren't named, such as most elements' outer s, or in no orbital, as between the atoms. Most metals' empty p shells aren't projected on, so their neighbours' counts and shares take in part of that weight.", "The d shell of Sc is wide enough to take in part of the neighbours' states, so its weight in the filled states and at the Fermi level can be too high."], "values": {"filled_shells": {"Sc 3d": {"electrons_per_atom": 2.0, "centre_eV": -2.44, "lower_mark_eV": -6.6, "upper_mark_eV": -0.5}, "Pd 4d": {"electrons_per_atom": 9.2, "centre_eV": -4.55, "lower_mark_eV": -6.1, "upper_mark_eV": -2.8}, "Ga 4s": {"electrons_per_atom": 1.1, "centre_eV": -7.01, "lower_mark_eV": -10.4, "upper_mark_eV": -2.5}, "Ga 4p": {"electrons_per_atom": 2.1, "centre_eV": -4.06, "lower_mark_eV": -8.8, "upper_mark_eV": -1.1}}, "states_at_the_fermi_level_per_eV_per_atom": 0.23, "mean_states_per_eV_per_atom_in_ranges_from_the_fermi_level": {"−1.5 to 0 eV": 0.3, "−0.3 to 0 eV": 0.22, "0 to 0.3 eV": 0.3, "0 to 1.5 eV": 0.47}, "shares_at_the_fermi_level_percent": {"Ga 4p": 39, "Sc 3d": 28, "Ga 4s": 21, "Pd 4d": 7, "the rest": 5}, "states_at_the_fermi_level_per_eV_per_atom_of_its_element": {"Sc 3d": 0.37, "Pd 4d": 0.13, "Ga 4s": 0.072, "Ga 4p": 0.13}}, "structure": {"cell": {"a": 6.037, "c": 10.764}, "sites": [["Sc", "4i", 0, 0.5, 0.1888], ["Pd", "1a", 0, 0, 0], ["Pd", "2e", 0, 0.5, 0.5], ["Ga", "2g", 0, 0, 0.2303], ["Ga", "2h", 0.5, 0.5, 0.1976], ["Ga", "4j", 0.2887, 0.2887, 0], ["Ga", "8r", 0.2564, 0.2564, 0.3706]], "relaxed_in": "r²SCAN", "starting_structure": "a calculated one from the Alexandria database"}, "ground_state": {"method": "r²SCAN", "program": "our DFT code", "energy_above_hull_meV_per_atom": 0, "magnetic_order": "none"}, "notes_on_the_results": {"notes": ["Within 1.5 eV of the Fermi level the density of states, per eV and atom and averaged over about 0.1 eV, is highest (0.68) at +1.35 eV. Within 1.5 eV of the Fermi level it is lowest (0.20) at −0.35 eV."]}, "run_times": {"this_property": ["Our DFT code, r²SCAN single point with density of states (23 atoms, 144 k-points, 726-point k-mesh for the density of states): 71 s on 16 vCPUs (Intel Xeon)."]}}